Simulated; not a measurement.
{"formula": "FeSnSbO6", "space_group": "P4_2nm", "property": "effective masses", "method": {"name": "r²SCAN+U without spin–orbit coupling or phonons, as the bare bands' conductivity masses, averaged over each edge's carriers at 300 K", "program": "The DFT code and BoltzTraP2 26.3.1", "known_error": "We have no test on magnets or on bands as narrow as its electrons', whose masses depend strongly on the functional and the U, and whose real carriers often hop as small polarons."}, "notes": ["A carrier's mass is the harmonic mean over directions.", "The distance to the next band is the least at one k-point, among the states within 0.1 eV of the edge.", "The masses are averaged over magnetic domains.", "The moments are held in their order, which a real crystal may have lost at 300 K. Another order, even of nearly the same energy, can halve or double a heavy mass.", "These masses can depend strongly on the U, and with the same U two codes differed by a quarter in one of our tests. Real carriers in such a crystal may hop as small polarons, which are left out.", "The remaining notes are on the crystal's structure and ground state.", "In our tests on oxides, the gap in r²SCAN with a U missed measured ones by 0.5 eV on average, and was about as often too wide as too narrow.", "r²SCAN+U can choose the wrong magnetic order, or give one to a crystal that really has none."], "caution": "Some of these results are doubtful; see the notes after them.", "values": {"electron_mass_mₑ": 5.3, "electron_masses_by_direction_mₑ": {"in the ab plane": 23, "along c": 2.1}, "electron_density_of_states_mass_mₑ": 9.6, "effective_density_of_conduction_states_at_300_K_per_cm3": 7.4e+20, "distance_to_the_next_conduction_band_of_its_spin_eV": 0.0, "hole_mass_mₑ": 1.7, "hole_masses_by_direction_mₑ": {"in the ab plane": 1.6, "along c": 2.1}, "hole_density_of_states_mass_mₑ": 1.6, "effective_density_of_valence_states_at_300_K_per_cm3": 5.2e+19, "distance_to_the_next_valence_band_of_its_spin_eV": 0.21}, "structure": {"cell": {"a": 4.686, "c": 9.366}, "sites": [["Fe", "2a", 0, 0, 0], ["Sn", "2a", 0, 0, 0.3321], ["Sb", "2a", 0, 0, 0.666], ["O", "4c", 0.19, 0.19, 0.8298], ["O", "4c", 0.1994, 0.1994, 0.164], ["O", "4c", 0.195, 0.195, 0.5045]], "relaxed_in": "r²SCAN+U (U = 2.5 eV on Fe)", "starting_structure": "a guess, made by putting other elements into another crystal's structure, and relaxing or resizing it with learned potentials"}, "ground_state": {"method": "r²SCAN+U", "program": "dft", "energy_above_hull_meV_per_atom": 0, "magnetic_order": "antiferromagnetic"}, "notes_on_the_results": {"notes": ["Two bands of one spin meet at the conduction bottom.", "The magnetic cell is twice as large as the crystal's primitive cell. That folds the bands, so the next band can be the same one, brought from another wavevector."]}, "run_times": {"this_property": ["r²SCAN+U single point with band energies, 6 runs (36 atoms, 96 k-points, spin-polarised): from 82 s (bands at 53 k-points) to 11 min (bands at 320 k-points) on 16 vCPUs (AMD EPYC), summing to 33 min.", "BoltzTraP2, band interpolation and Boltzmann transport (36 atoms, 26 bands, 708 irreducible k-points): 34 s on 4 vCPUs (Intel Xeon).", "Together these used 8.9 vCPU-hours."]}}